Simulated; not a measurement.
{"material": "amorphous SiO₂/largely crystalline HfO₂ with an oxide layer of 50% Ca and 50% Mg", "family": "dipole layers between amorphous silica and largely crystalline hafnia", "design": {"dopant": "Mg", "codopant": "Ca", "share": 50}, "added_cations_1e14_per_cm2": {"Ca": 3.63, "Mg": 3.63}, "method": "Learned potentials made this structure. NEP89 quenched the two films, and PET-MAD relaxed them, and then, with every mass set to 25 u, melted the middle of the stack at 5000 K, held it at 3200 K for 4.5 ps, cooled it to 1400 K in 9 ps and then to 100 K, and relaxed it. r²SCAN at 500 eV (PAW, Γ point, dipole correction) then relaxed it for up to 12 steps, towards 0.12 eV/Å. Atoms tagged 0 stayed where the potentials put them, and those tagged 2 moved as one body. The undoped stacks' and crystalline oxides' values were calculated beforehand in the DFT code, with the same PAW files. A threshold shift is the vacuum step of a blank, which is the same stack with a layer of HfO₂, less this stack's.", "check_against_measurements": "This method missed its check: for six elements, differences between mean shifts were 0.32 V off, where 0.25 was allowed and predicting no change gives 0.44. That supports a large change's direction, and not its size. The other quantities are unchecked. No measured shift was compared for Ca.", "limits": "There is no silicon channel, gate metal or fixed charge, and the layer was put at the interface by hand. The potentials have no explicit long-range electrostatics. PET-MAD's energies favour large dipoles more than r²SCAN's do, so it probably exaggerates differences between layers. The slab's free faces can set its gap. The melt's height is fixed by an assumed volume for each oxide, which the added thickness mostly repeats.", "note": "This is one small glass. Its step scatters from glass to glass by 0.6 to 1.2 V, depending on the layer, so only the mean of many is a prediction. A state's shares are as the DFT code divides it among the atoms, and another division would give other shares.", "zero_of_the_shifts": "The blank only adds HfO₂ to HfO₂, which should shift nothing, yet its vacuum step lies 0.26 ± 0.05 V from that of the stack with no layer, for an unknown cause. So the zero of these shifts is unsure by about that much, and those from the blank were mostly more negative than the measured ones.", "threshold_shift_of_all_cells_V": {"mean": -0.598, "standard_error": 0.076, "cells": 128, "mean_from_the_stack_with_no_layer": -0.333}, "r2SCAN": {"vacuum_step_hafnia_less_silica_eV": 0.4, "slab_gap_eV": 3.211, "highest_filled_state_shares": {"O": 0.96, "Si": 0.0, "Hf": 0.04, "Ca": 0.0, "Mg": 0.0}, "lowest_empty_state_shares": {"O": 0.6, "Si": 0.28, "Hf": 0.05, "Ca": 0.05, "Mg": 0.02}, "threshold_shift_V": -1.167, "largest_force_left_eV_per_angstrom": 0.097, "dopants": {"Ca": {"effective_coordination_number": 4.76, "oxygen_bond_angstrom": 2.334, "share_of_its_oxygens_on_Si": 0.84, "share_of_its_oxygens_on_Hf": 0.37}, "Mg": {"effective_coordination_number": 3.94, "oxygen_bond_angstrom": 2.007, "share_of_its_oxygens_on_Si": 0.56, "share_of_its_oxygens_on_Hf": 0.62}}, "Si_O_Si_bridges": 36, "oxygens_on_one_Si": 24, "O_O_bonds": 0}, "structure_from_the_learned_potentials": {"cell_angstrom": [10.5, 10.5, 29.0], "elements": "O Si Si O O Si Si O O Si O O O O O O Si Si O O O O O Si O O O O O Si O O Si Si Si O O O O O Si O Si O O Si O Si O O O O O O Si Si Si O Si O Si O O O O O Si Si Si O O O O O Hf O O O O O Hf O Hf O Hf O O O O Hf O O O O O Hf O Hf Hf O Hf O O Hf Hf O O O O Hf O O Hf O O Hf Hf O Hf Hf O Hf Hf O O O Hf O O O O Hf O Hf O O Hf Hf O O O O O O Ca Mg Mg Mg Ca O Ca O O O O O Mg O O Ca", "tags": "1000100101101101111100110000111110100111001011001001100111001011001001112222122121212212112222211222212112121122122112121111112121122112221111111111111111111111", "positions_angstrom": [[0.443, 4.647, 9.734], [0.858, 0.258, 6.859], [0.683, 7.931, 6.511], [0.767, 7.976, 8.141], [8.121, 9.464, 11.775], [5.648, 7.048, 6.766], [1.409, 3.101, 6.924], [3.645, 3.334, 13.048], [6.904, 7.275, 5.714], [4.529, 10.094, 17.071], [1.815, 5.967, 13.258], [8.52, 2.298, 8.387], [5.696, 1.626, 14.103], [4.042, 9.386, 15.628], [2.857, 6.079, 8.231], [4.617, 6.17, 13.009], [0.727, 6.645, 16.61], [5.199, 3.046, 13.458], [9.964, 5.773, 11.832], [1.899, 6.634, 10.74], [10.346, 3.455, 6.666], [1.143, 9.414, 5.977], [6.135, 9.989, 17.377], [0.947, 6.504, 12.047], [4.306, 6.373, 6.11], [8.108, 4.556, 7.165], [7.948, 8.412, 7.798], [8.141, 2.042, 5.914], [0.308, 8.003, 12.364], [7.998, 2.73, 9.852], [8.828, 3.672, 10.919], [4.476, 6.524, 10.341], [6.71, 8.702, 11.281], [8.178, 8.204, 6.177], [9.137, 10.44, 10.94], [1.36, 10.481, 8.382], [1.685, 6.778, 5.983], [1.784, 9.207, 10.608], [6.407, 9.33, 9.809], [6.258, 3.731, 12.452], [8.206, 0.493, 6.467], [6.148, 6.028, 7.914], [1.039, 9.467, 12.073], [6.993, 0.261, 7.562], [7.926, 0.848, 15.594], [8.979, 10.104, 15.57], [1.627, 2.932, 8.511], [8.802, 3.104, 6.99], [9.844, 9.574, 9.748], [5.395, 8.51, 7.495], [6.852, 3.969, 9.416], [1.33, 2.552, 11.249], [4.371, 6.281, 15.667], [9.749, 0.4, 6.981], [2.838, 5.842, 6.637], [1.614, 3.48, 10.019], [9.57, 5.043, 10.402], [7.062, 7.149, 11.458], [6.639, 9.308, 8.23], [1.596, 1.596, 6.291], [0.656, 3.948, 15.448], [2.412, 4.269, 6.351], [5.572, 9.175, 12.313], [8.205, 1.268, 10.614], [9.667, 7.594, 5.988], [8.064, 9.692, 5.472], [3.124, 5.882, 9.817], [0.899, 9.18, 9.232], [7.376, 5.182, 8.482], [8.574, 5.847, 9.409], [2.202, 9.561, 13.159], [3.005, 4.322, 10.208], [4.565, 6.622, 21.716], [4.235, 8.372, 23.527], [3.086, 10.122, 23.101], [7.044, 4.872, 23.481], [3.664, 9.17, 18.064], [9.488, 8.375, 23.524], [7.087, 10.126, 21.522], [0.224, 5.521, 15.535], [0.423, 1.372, 21.995], [0.269, 4.975, 19.809], [5.68, 4.872, 22.003], [2.534, 3.214, 18.394], [3.09, 3.122, 23.099], [1.792, 4.878, 23.477], [4.426, 6.327, 18.455], [7.092, 6.616, 21.52], [2.313, 3.906, 15.47], [9.56, 6.643, 19.471], [4.563, 3.122, 21.708], [4.561, 10.125, 21.717], [9.814, 6.626, 21.712], [1.79, 1.372, 23.467], [9.487, 4.878, 23.528], [10.499, 10.147, 18.793], [7.63, 3.66, 15.477], [8.343, 6.623, 23.104], [5.678, 1.374, 22.006], [9.485, 1.368, 23.523], [8.341, 3.123, 23.11], [8.032, 5.328, 19.34], [1.837, 3.126, 21.515], [2.49, 2.119, 16.709], [6.452, 5.372, 15.659], [7.093, 3.123, 21.523], [1.511, 0.359, 17.122], [9.813, 3.126, 21.719], [9.495, 9.609, 17.027], [1.73, 9.97, 15.226], [9.807, 10.122, 21.706], [7.046, 8.372, 23.473], [0.384, 3.177, 18.938], [1.837, 10.12, 21.514], [1.842, 6.622, 21.515], [6.479, 2.2, 16.04], [6.365, 6.606, 19.213], [4.232, 1.377, 23.527], [3.473, 5.184, 14.182], [3.089, 6.621, 23.102], [6.807, 6.623, 17.137], [6.898, 10.048, 19.407], [3.47, 7.365, 17.132], [5.642, 4.719, 19.915], [2.25, 1.327, 14.77], [0.422, 3.06, 16.808], [0.428, 4.876, 22.0], [1.496, 7.939, 15.928], [1.794, 8.374, 23.472], [8.706, 0.16, 19.213], [8.031, 7.978, 19.03], [8.341, 10.122, 23.103], [7.043, 1.377, 23.482], [7.162, 3.28, 19.372], [0.212, 8.4, 19.764], [4.234, 4.868, 23.522], [0.427, 8.376, 21.996], [5.675, 8.374, 22.003], [7.528, 5.944, 14.19], [6.182, 1.414, 19.78], [8.951, 2.895, 18.712], [0.577, 1.352, 19.735], [10.324, 10.206, 14.672], [9.884, 6.912, 17.45], [6.006, 9.864, 14.375], [8.222, 7.992, 17.022], [3.869, 4.51, 19.016], [1.77, 2.448, 13.144], [8.605, 7.553, 13.213], [10.418, 0.139, 11.958], [8.494, 3.912, 13.426], [0.14, 3.339, 14.06], [4.353, 1.228, 16.833], [6.128, 3.362, 17.615], [8.051, 8.819, 15.07], [1.926, 6.146, 17.564], [5.792, 5.585, 11.59], [5.12, 3.884, 14.941], [5.738, 8.412, 19.919], [3.744, 7.96, 12.019]]}, "structure_after_r2SCAN": {"cell_angstrom": [10.5, 10.5, 29.0], "elements": "O Si Si O O Si Si O O Si O O O O O O Si Si O O O O O Si O O O O O Si O O Si Si Si O O O O O Si O Si O O Si O Si O O O O O O Si Si Si O Si O Si O O O O O Si Si Si O O O O O Hf O O O O O Hf O Hf O Hf O O O O Hf O O O O O Hf O Hf Hf O Hf O O Hf Hf O O O O Hf O O Hf O O Hf Hf O Hf Hf O Hf Hf O O O Hf O O O O Hf O Hf O O Hf Hf O O O O O O Ca Mg Mg Mg Ca O Ca O O O O O Mg O O Ca", "tags": "1000100101101101111100110000111110100111001011001001100111001011001001112222122121212212112222211222212112121122122112121111112121122112221111111111111111111111", "positions_angstrom": [[0.404, 4.725, 9.64], [0.858, 0.258, 6.859], [0.683, 7.931, 6.511], [0.767, 7.976, 8.141], [8.148, 9.545, 11.778], [5.648, 7.048, 6.766], [1.409, 3.101, 6.924], [3.522, 3.666, 13.06], [6.904, 7.275, 5.714], [4.361, 10.622, 16.977], [1.707, 6.126, 13.247], [8.52, 2.298, 8.387], [5.511, 1.925, 14.178], [3.921, 9.877, 15.546], [2.857, 6.079, 8.231], [4.469, 6.55, 12.989], [0.596, 7.082, 16.596], [5.054, 3.336, 13.492], [9.935, 5.922, 11.749], [1.85, 6.734, 10.69], [10.346, 3.455, 6.666], [1.143, 9.414, 5.977], [5.997, 10.702, 17.214], [0.897, 6.662, 12.01], [4.306, 6.373, 6.11], [8.108, 4.556, 7.165], [7.948, 8.412, 7.798], [8.141, 2.042, 5.914], [0.28, 8.164, 12.344], [8.004, 2.773, 9.849], [8.844, 3.73, 10.895], [4.436, 6.644, 10.319], [6.728, 8.816, 11.314], [8.178, 8.204, 6.177], [9.13, 10.503, 10.898], [1.36, 10.481, 8.382], [1.685, 6.778, 5.983], [1.78, 9.295, 10.61], [6.422, 9.358, 9.802], [6.131, 3.964, 12.463], [8.206, 0.493, 6.467], [6.148, 6.028, 7.914], [1.006, 9.628, 12.064], [6.993, 0.261, 7.562], [7.811, 1.127, 15.364], [8.886, 10.418, 15.455], [1.627, 2.932, 8.511], [8.802, 3.104, 6.99], [9.835, 9.587, 9.729], [5.395, 8.51, 7.495], [6.852, 3.969, 9.416], [1.242, 2.716, 11.254], [4.272, 6.627, 15.71], [9.749, 0.4, 6.981], [2.838, 5.842, 6.637], [1.572, 3.576, 9.989], [9.557, 5.115, 10.375], [7.036, 7.265, 11.542], [6.639, 9.308, 8.23], [1.596, 1.596, 6.291], [0.484, 4.416, 15.4], [2.412, 4.269, 6.351], [5.578, 9.386, 12.273], [8.164, 1.313, 10.597], [9.667, 7.594, 5.988], [8.064, 9.692, 5.472], [3.095, 5.962, 9.828], [0.899, 9.18, 9.232], [7.376, 5.182, 8.482], [8.532, 5.901, 9.395], [2.15, 9.809, 13.152], [2.966, 4.403, 10.202], [4.34, 7.219, 21.639], [4.009, 8.968, 23.45], [2.861, 10.719, 23.024], [6.818, 5.469, 23.403], [3.573, 9.659, 17.979], [9.262, 8.972, 23.447], [6.861, 10.722, 21.444], [0.071, 5.998, 15.478], [0.197, 1.969, 21.917], [0.067, 5.552, 19.744], [5.454, 5.468, 21.925], [2.318, 3.725, 18.356], [2.864, 3.718, 23.021], [1.566, 5.474, 23.4], [4.193, 6.925, 18.494], [6.867, 7.213, 21.442], [2.137, 4.332, 15.446], [9.348, 7.203, 19.449], [4.337, 3.719, 21.631], [4.335, 10.722, 21.639], [9.588, 7.222, 21.634], [1.565, 1.969, 23.39], [9.262, 5.474, 23.45], [10.321, 10.698, 18.706], [7.515, 3.793, 15.458], [8.117, 7.219, 23.027], [5.452, 1.971, 21.928], [9.26, 1.965, 23.445], [8.115, 3.72, 23.032], [7.816, 5.884, 19.348], [1.612, 3.723, 21.437], [2.262, 2.59, 16.714], [6.364, 5.553, 15.854], [6.867, 3.72, 21.446], [1.32, 0.802, 17.082], [9.588, 3.723, 21.642], [9.373, 10.027, 16.945], [1.618, 10.394, 15.178], [9.581, 10.719, 21.629], [6.82, 8.969, 23.396], [0.16, 3.742, 18.899], [1.612, 10.716, 21.437], [1.616, 7.218, 21.437], [6.344, 2.399, 16.094], [6.153, 7.18, 19.189], [4.006, 1.974, 23.45], [3.416, 5.534, 14.22], [2.864, 7.218, 23.025], [6.611, 7.072, 17.128], [6.714, 10.638, 19.347], [3.339, 7.833, 17.053], [5.393, 5.268, 19.825], [2.08, 1.747, 14.75], [0.205, 3.555, 16.767], [0.202, 5.473, 21.923], [1.385, 8.373, 15.924], [1.568, 8.971, 23.394], [8.5, 0.725, 19.022], [7.829, 8.527, 18.948], [8.115, 10.718, 23.026], [6.818, 1.973, 23.405], [6.946, 3.879, 19.312], [-0.017, 8.972, 19.699], [4.008, 5.465, 23.444], [0.201, 8.973, 21.919], [5.45, 8.97, 21.925], [7.433, 6.106, 14.331], [5.984, 2.004, 19.667], [8.733, 3.486, 18.655], [0.344, 1.915, 19.661], [10.228, 10.504, 14.552], [9.749, 7.352, 17.427], [5.953, 10.162, 14.325], [8.081, 8.392, 16.973], [3.508, 5.14, 19.062], [1.643, 2.858, 13.147], [8.579, 7.65, 13.345], [10.408, 0.297, 11.866], [8.309, 4.08, 13.45], [-0.006, 3.763, 14.024], [4.123, 1.75, 16.815], [6.039, 3.954, 17.447], [7.983, 9.088, 15.02], [1.806, 6.549, 17.514], [5.688, 5.815, 11.694], [4.997, 4.253, 14.91], [5.549, 9.015, 19.836], [3.713, 8.268, 11.876]]}, "run_times": ["melt and quench of 2 cells with the learned potential PET-MAD, 64 runs (160 atoms): 2,110 to 10,808 s each on 4 vCPUs (AMD EPYC, Intel Xeon).", "r²SCAN relaxation, 128 runs (160 atoms): 82 to 822 s each on 16 vCPUs (AMD EPYC, Intel Xeon).", "HSE06 single point, 4 runs (160 atoms): 378 to 899 s each on 16 vCPUs (AMD EPYC, Intel Xeon)."]}